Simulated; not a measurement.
{"formula": "YNiAl2", "space_group": "Cmcm", "property": "surface energy and work function", "of": {"face": "(1 0 0)", "termination": "YNiAl2, with YNiAl2 at 2.01 Å beneath it as cut"}, "method": {"name": "r²SCAN on a slab", "program": "dft", "known_error": "In our r²SCAN tests, work functions were 0.2 eV too low on average and up to 0.7 (37 faces of 16 crystals), and five elements' mean surface energies within 21% of measurement; compounds' are untested."}, "notes": ["The slab has no spin, so any moment that Ni would take up at the face is left out.", "The surface stress is rough: in our test on one face of a metal, it went from 0.8 to 1.9 N/m with the mesh and the thickness.", "The cut breaks 22.7 Y–Al (3.09 to 3.32 Å), 11.4 Ni–Al (2.48 Å), 5.7 Al–Al (2.82 Å) and 5.7 Y–Ni (3.07 Å) bonds per nm², for the two new faces together.", "The slab is bare and stoichiometric. A learned potential (PET-OMat) chose its cut and starting positions, from which r²SCAN relaxed it. A reconstruction may have been missed, and no other thickness was tried."], "structure": {"cell": {"a": 4.031, "b": 10.296, "c": 6.835}, "sites": [["Y", "4c", 0, 0.0594, 0.25], ["Ni", "4c", 0, 0.7842, 0.25], ["Al", "8f", 0, 0.3383, 0.0555]], "relaxed_in": "r²SCAN", "starting_structure": "a calculated one from the Materials Project", "slab": {"atoms": 48, "thickness_A": 12.1, "surface_cell": {"a": 6.84, "b": 10.3, "gamma": 90.0}}}, "values": {"surface_energy_J_per_m2": 1.8, "work_function_eV": 4.19, "tensile_surface_stress_averaged_over_directions_N_per_m": 1.9, "outer_atoms_move_out_from_slab_middle_A": {"Y": -0.04, "Ni": -0.07, "Al": 0.01}}, "ground_state": {"method": "r²SCAN", "program": "dft", "energy_above_hull_meV_per_atom": 0, "magnetic_order": "none"}, "run_times": {"this_property": ["The learned potential PET-OMat, first guess at the structure, which DFT may not use (8 atoms): 9 s on 4 vCPUs (Intel Xeon).", "The learned potential PET-OMat, screening and relaxations of candidate slabs, 3 runs (at most 112 atoms): from 29 s (1 face) to 2.4 min (14 faces) on 16 vCPUs (AMD EPYC), summing to 3.4 min.", "r²SCAN relaxation in a fixed cell, 3 runs (cell with vacuum): from 14 s (16 atoms, 81 k-points, 4 steps) to 69 s (48 atoms, 24 k-points, 6 steps) on 16 vCPUs (AMD EPYC), summing to 1.8 min.", "r²SCAN single point, 6 runs: from 12 s (8 atoms, 1,456 k-points) to 52 s (48 atoms, 48 k-points, cell with vacuum) on 16 vCPUs (AMD EPYC), summing to 2.8 min.", "Together these used 2.1 vCPU-hours.", "These runs were for 3 cuts of its faces together."]}}